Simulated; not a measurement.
{"material": "amorphous Hf₀.₉Al₀.₁O₁.₁₉N₀.₅₁ on 4H-SiC", "family": "amorphous insulators on GaN and silicon carbide", "design": {"channel": "4H-SiC", "host": "Hf", "guest": "Al", "share": 0.1, "nitrogen": 0.3}, "what": "one periodic stack of amorphous Hf₀.₉Al₀.₁O₁.₁₉N₀.₅₁ and 4H-SiC(0001), with two interfaces", "formula": "Al4Hf33C120H24N22O51Si120", "method": "Quenched from the melt with the learned potential PET-MAD, and partly relaxed in r²SCAN with the channel's inner planes held. The barriers use this stack's line-up, HSE06 edges for the channel, and dielectric-dependent PBE0 edges for the vibrating glass. The channel is two mirrored halves, whose backs are capped with hydrogen and face each other across a gap.", "check_against_measurements": {"summary": "Barriers for holes were compared with 18 photoemission values from three groups, mostly of simple oxides on GaN. A change of insulator within one group's values was 0.63 eV off, against 1.03 eV for predicting no change, but among the metal oxides alone it was hardly better than predicting no change. Barriers for electrons failed the same check (1.6 eV off, no better than no change), and oxynitrides, the interface's own dipole and the other properties are unchecked.", "properties": {"barrier for holes": {"bar": "missed, with an error in a change of 0.63 eV, where 0.5 was allowed and predicting no change gives 1.03", "least_change_taken_as_resolved": "0.65 eV"}}, "failed": {"barrier for electrons": "an error in a change of 1.63 eV, against a bar of 0.50 and 1.60 for predicting no change"}}, "known_limit": "Against 12 measured cases on GaN and SiC, ten of this method's conduction edges were within about 0.8 eV, as often high as low. MgO's was about 3 eV too low, and that of an oxide of Al and Ti 1.5 eV too high. So a change in the barrier for electrons between insulators was no better than predicting none.", "caveats": ["By our own rule, a cell is partly crystallised if its cations' strongest Bragg peak is over half a perfect crystal's. Glassy ones have 0.15 to 0.4 of it, and some lie between.", "The hybrid's gaps of these glasses can miss those of real films by about 2 eV either way. Silica's is 9.9 eV against a measured 8.9 (Afanas'ev and Stesmans, 2000), and MgO's barriers on GaN are 2.3 eV for holes and 0.1 for electrons, against a measured 1.2 and 2.8 (Supardan and colleagues, 2019)."], "against_photoemission": "This very pair wasn't compared. In the check's HfO₂ on 4H-SiC, the insulator's conduction edge over the channel's valence edge is 0.23 eV above one group's measured value, and the barrier for holes is 0.57 eV above one group's measured value. Nitrogen moves the valence edge, and this design may miss by another amount.", "quench_ps": 13.8, "partly_crystallised": false, "strongest_bragg_peak_of_the_cations": 0.459, "barriers_ev": {"electrons": 0.677, "holes": 0.566}, "r2scan_gap_at_one_k_point_ev": 2.649, "largest_force_left_ev_angstrom": 0.292, "structure_from_learned_potential": {"lattice_angstrom": [[9.228, 5.328, 0.0], [-9.228, 5.328, 0.0], [0.0, 0.0, 43.635]], "sites_fractional": [["Si", 0.9968, 0.502, 0.6282], ["Si", 0.165, 0.8375, 0.6276], ["Si", 0.9978, 0.0035, 0.6293], ["Si", 0.1665, 0.3375, 0.6275], ["Si", 0.3328, 0.6709, 0.6275], ["Si", 0.3348, 0.1714, 0.6278], ["Si", 0.4987, 0.5044, 0.6278], ["Si", 0.6671, 0.8371, 0.6286], ["Si", 0.5025, 0.0033, 0.6265], ["Si", 0.6635, 0.337, 0.6291], ["Si", 0.832, 0.6694, 0.6292], ["Si", 0.832, 0.1691, 0.6278], ["C", 0.1651, 0.6701, 0.6142], ["C", 0.3334, 0.0037, 0.6139], ["C", 0.1666, 0.1692, 0.6145], ["C", 0.3327, 0.5032, 0.6135], ["C", 0.501, 0.8358, 0.6136], ["C", 0.4987, 0.3371, 0.6141], ["C", 0.6658, 0.6697, 0.6143], ["C", 0.8325, 0.0022, 0.6137], ["C", 0.6668, 0.1722, 0.6139], ["C", 0.8302, 0.502, 0.6141], ["C", 0.9984, 0.8365, 0.6142], ["C", 0.9997, 0.336, 0.6141], ["Si", 0.1661, 0.6672, 0.5705], ["Si", 0.3331, 0.0007, 0.5702], ["Si", 0.1665, 0.1669, 0.5706], ["Si", 0.3333, 0.5004, 0.5701], ["Si", 0.5005, 0.8336, 0.5702], ["Si", 0.4999, 0.334, 0.5703], ["Si", 0.6667, 0.6673, 0.5706], ["Si", 0.8331, 1.0, 0.5704], ["Si", 0.667, 0.1681, 0.5704], ["Si", 0.8325, 0.5002, 0.5707], ["Si", 0.9994, 0.8337, 0.5706], ["Si", 0.9999, 0.3337, 0.5704], ["C", 0.1667, 0.5, 0.556], ["C", 0.3333, 0.8333, 0.556], ["C", 0.1667, 1.0, 0.556], ["C", 0.3333, 0.3333, 0.556], ["C", 0.5, 0.6667, 0.556], ["C", 0.5, 0.1667, 0.556], ["C", 0.6667, 0.5, 0.556], ["C", 0.8333, 0.8333, 0.556], ["C", 0.6667, 1.0, 0.556], ["C", 0.8333, 0.3333, 0.556], ["C", 0.0, 0.6667, 0.556], ["C", 0.0, 0.1667, 0.556], ["Si", 0.1667, 0.5, 0.5126], ["Si", 0.3333, 0.8333, 0.5126], ["Si", 0.1667, 1.0, 0.5126], ["Si", 0.3333, 0.3333, 0.5126], ["Si", 0.5, 0.6667, 0.5126], ["Si", 0.5, 0.1667, 0.5126], ["Si", 0.6667, 0.5, 0.5126], ["Si", 0.8333, 0.8333, 0.5126], ["Si", 0.6667, 1.0, 0.5126], ["Si", 0.8333, 0.3333, 0.5126], ["Si", 0.0, 0.6667, 0.5126], ["Si", 0.0, 0.1667, 0.5126], ["C", 0.1667, 0.6667, 0.4982], ["C", 0.3333, 0.0, 0.4982], ["C", 0.1667, 0.1667, 0.4982], ["C", 0.3333, 0.5, 0.4982], ["C", 0.5, 0.8333, 0.4982], ["C", 0.5, 0.3333, 0.4982], ["C", 0.6667, 0.6667, 0.4982], ["C", 0.8333, 0.0, 0.4982], ["C", 0.6667, 0.1667, 0.4982], ["C", 0.8333, 0.5, 0.4982], ["C", 0.0, 0.8333, 0.4982], ["C", 0.0, 0.3333, 0.4982], ["Si", 0.1667, 0.6667, 0.4549], ["Si", 0.3333, 0.0, 0.4549], ["Si", 0.1667, 0.1667, 0.4549], ["Si", 0.3333, 0.5, 0.4549], ["Si", 0.5, 0.8333, 0.4549], ["Si", 0.5, 0.3333, 0.4549], ["Si", 0.6667, 0.6667, 0.4549], ["Si", 0.8333, 0.0, 0.4549], ["Si", 0.6667, 0.1667, 0.4549], ["Si", 0.8333, 0.5, 0.4549], ["Si", 0.0, 0.8333, 0.4549], ["Si", 0.0, 0.3333, 0.4549], ["C", 1.0, 0.5, 0.4406], ["C", 0.1667, 0.8333, 0.4406], ["C", 0.0, 0.0, 0.4406], ["C", 0.1667, 0.3333, 0.4406], ["C", 0.3333, 0.6667, 0.4406], ["C", 0.3333, 0.1667, 0.4406], ["C", 0.5, 0.5, 0.4406], ["C", 0.6667, 0.8333, 0.4406], ["C", 0.5, 1.0, 0.4406], ["C", 0.6667, 0.3333, 0.4406], ["C", 0.8333, 0.6667, 0.4406], ["C", 0.8333, 0.1667, 0.4406], ["Si", 1.0, 0.5, 0.3972], ["Si", 0.1667, 0.8333, 0.3972], ["Si", 0.0, 0.0, 0.3972], ["Si", 0.1667, 0.3333, 0.3972], ["Si", 0.3333, 0.6667, 0.3972], ["Si", 0.3333, 0.1667, 0.3972], ["Si", 0.5, 0.5, 0.3972], ["Si", 0.6667, 0.8333, 0.3972], ["Si", 0.5, 1.0, 0.3972], ["Si", 0.6667, 0.3333, 0.3972], ["Si", 0.8333, 0.6667, 0.3972], ["Si", 0.8333, 0.1667, 0.3972], ["C", 0.1667, 0.6667, 0.3828], ["C", 0.3333, 0.0, 0.3828], ["C", 0.1667, 0.1667, 0.3828], ["C", 0.3333, 0.5, 0.3828], ["C", 0.5, 0.8333, 0.3828], ["C", 0.5, 0.3333, 0.3828], ["C", 0.6667, 0.6667, 0.3828], ["C", 0.8333, 0.0, 0.3828], ["C", 0.6667, 0.1667, 0.3828], ["C", 0.8333, 0.5, 0.3828], ["C", 0.0, 0.8333, 0.3828], ["C", 0.0, 0.3333, 0.3828], ["H", 0.1667, 0.6667, 0.3582], ["H", 0.3333, 0.0, 0.3582], ["H", 0.1667, 0.1667, 0.3582], ["H", 0.3333, 0.5, 0.3582], ["H", 0.5, 0.8333, 0.3582], ["H", 0.5, 0.3333, 0.3582], ["H", 0.6667, 0.6667, 0.3582], ["H", 0.8333, 0.0, 0.3582], ["H", 0.6667, 0.1667, 0.3582], ["H", 0.8333, 0.5, 0.3582], ["H", 0.0, 0.8333, 0.3582], ["H", 0.0, 0.3333, 0.3582], ["Si", 0.9926, 0.497, 0.9991], ["Si", 0.1659, 0.8317, 0.001], ["Si", 0.9993, 0.0019, 0.9992], ["Si", 0.1634, 0.3343, 0.0015], ["Si", 0.3293, 0.665, 0.9991], ["Si", 0.33, 0.1691, 0.9986], ["Si", 0.4992, 0.4975, 0.9995], ["Si", 0.6632, 0.8313, 0.9998], ["Si", 0.4969, 0.9966, 0.0001], ["Si", 0.6616, 0.3297, 0.9986], ["Si", 0.8321, 0.6678, 0.0004], ["Si", 0.8291, 0.1662, 0.0001], ["C", 0.1627, 0.6635, 0.0145], ["C", 0.3323, 0.0017, 0.0134], ["C", 0.164, 0.1658, 0.0141], ["C", 0.3335, 0.5001, 0.0139], ["C", 0.4979, 0.8313, 0.0141], ["C", 0.4972, 0.3315, 0.0139], ["C", 0.6644, 0.6664, 0.0138], ["C", 0.8309, 0.9987, 0.0133], ["C", 0.6632, 0.165, 0.0142], ["C", 0.8273, 0.4986, 0.0139], ["C", 0.9988, 0.8348, 0.0141], ["C", 0.9951, 0.3316, 0.0146], ["Si", 0.1659, 0.6658, 0.0576], ["Si", 0.3335, 0.0008, 0.0574], ["Si", 0.1663, 0.1662, 0.0576], ["Si", 0.3337, 0.5003, 0.0575], ["Si", 0.4998, 0.8329, 0.0576], ["Si", 0.4996, 0.3329, 0.0574], ["Si", 0.666, 0.6665, 0.0577], ["Si", 0.833, 0.9998, 0.0575], ["Si", 0.6662, 0.1667, 0.0576], ["Si", 0.8321, 0.4997, 0.0574], ["Si", 0.9998, 0.8336, 0.0577], ["Si", 0.9989, 0.3331, 0.0578], ["C", 0.1667, 0.5, 0.072], ["C", 0.3333, 0.8333, 0.072], ["C", 0.1667, 1.0, 0.072], ["C", 0.3333, 0.3333, 0.072], ["C", 0.5, 0.6667, 0.072], ["C", 0.5, 0.1667, 0.072], ["C", 0.6667, 0.5, 0.072], ["C", 0.8333, 0.8333, 0.072], ["C", 0.6667, 1.0, 0.072], ["C", 0.8333, 0.3333, 0.072], ["C", 0.0, 0.6667, 0.072], ["C", 0.0, 0.1667, 0.072], ["Si", 0.1667, 0.5, 0.1154], ["Si", 0.3333, 0.8333, 0.1154], ["Si", 0.1667, 1.0, 0.1154], ["Si", 0.3333, 0.3333, 0.1154], ["Si", 0.5, 0.6667, 0.1154], ["Si", 0.5, 0.1667, 0.1154], ["Si", 0.6667, 0.5, 0.1154], ["Si", 0.8333, 0.8333, 0.1154], ["Si", 0.6667, 1.0, 0.1154], ["Si", 0.8333, 0.3333, 0.1154], ["Si", 0.0, 0.6667, 0.1154], ["Si", 0.0, 0.1667, 0.1154], ["C", 0.1667, 0.6667, 0.1299], ["C", 0.3333, 0.0, 0.1299], ["C", 0.1667, 0.1667, 0.1299], ["C", 0.3333, 0.5, 0.1299], ["C", 0.5, 0.8333, 0.1299], ["C", 0.5, 0.3333, 0.1299], ["C", 0.6667, 0.6667, 0.1299], ["C", 0.8333, 0.0, 0.1299], ["C", 0.6667, 0.1667, 0.1299], ["C", 0.8333, 0.5, 0.1299], ["C", 0.0, 0.8333, 0.1299], ["C", 0.0, 0.3333, 0.1299], ["Si", 0.1667, 0.6667, 0.1731], ["Si", 0.3333, 0.0, 0.1731], ["Si", 0.1667, 0.1667, 0.1731], ["Si", 0.3333, 0.5, 0.1731], ["Si", 0.5, 0.8333, 0.1731], ["Si", 0.5, 0.3333, 0.1731], ["Si", 0.6667, 0.6667, 0.1731], ["Si", 0.8333, 0.0, 0.1731], ["Si", 0.6667, 0.1667, 0.1731], ["Si", 0.8333, 0.5, 0.1731], ["Si", 0.0, 0.8333, 0.1731], ["Si", 0.0, 0.3333, 0.1731], ["C", 1.0, 0.5, 0.1874], ["C", 0.1667, 0.8333, 0.1874], ["C", 0.0, 0.0, 0.1874], ["C", 0.1667, 0.3333, 0.1874], ["C", 0.3333, 0.6667, 0.1874], ["C", 0.3333, 0.1667, 0.1874], ["C", 0.5, 0.5, 0.1874], ["C", 0.6667, 0.8333, 0.1874], ["C", 0.5, 1.0, 0.1874], ["C", 0.6667, 0.3333, 0.1874], ["C", 0.8333, 0.6667, 0.1874], ["C", 0.8333, 0.1667, 0.1874], ["Si", 1.0, 0.5, 0.2308], ["Si", 0.1667, 0.8333, 0.2308], ["Si", 0.0, 0.0, 0.2308], ["Si", 0.1667, 0.3333, 0.2308], ["Si", 0.3333, 0.6667, 0.2308], ["Si", 0.3333, 0.1667, 0.2308], ["Si", 0.5, 0.5, 0.2308], ["Si", 0.6667, 0.8333, 0.2308], ["Si", 0.5, 1.0, 0.2308], ["Si", 0.6667, 0.3333, 0.2308], ["Si", 0.8333, 0.6667, 0.2308], ["Si", 0.8333, 0.1667, 0.2308], ["C", 0.1667, 0.6667, 0.2453], ["C", 0.3333, 0.0, 0.2453], ["C", 0.1667, 0.1667, 0.2453], ["C", 0.3333, 0.5, 0.2453], ["C", 0.5, 0.8333, 0.2453], ["C", 0.5, 0.3333, 0.2453], ["C", 0.6667, 0.6667, 0.2453], ["C", 0.8333, 0.0, 0.2453], ["C", 0.6667, 0.1667, 0.2453], ["C", 0.8333, 0.5, 0.2453], ["C", 0.0, 0.8333, 0.2453], ["C", 0.0, 0.3333, 0.2453], ["H", 0.1667, 0.6667, 0.2698], ["H", 0.3333, 0.0, 0.2698], ["H", 0.1667, 0.1667, 0.2698], ["H", 0.3333, 0.5, 0.2698], ["H", 0.5, 0.8333, 0.2698], ["H", 0.5, 0.3333, 0.2698], ["H", 0.6667, 0.6667, 0.2698], ["H", 0.8333, 0.0, 0.2698], ["H", 0.6667, 0.1667, 0.2698], ["H", 0.8333, 0.5, 0.2698], ["H", 0.0, 0.8333, 0.2698], ["H", 0.0, 0.3333, 0.2698], ["N", 0.6562, 0.3261, 0.7852], ["N", 0.3991, 0.663, 0.8384], ["Hf", 0.8408, 0.3732, 0.809], ["Hf", 0.6525, 0.6647, 0.6976], ["N", 0.4815, 0.6512, 0.7257], ["Hf", 0.1774, 0.8071, 0.8725], ["O", 0.1604, 0.3372, 0.9645], ["Hf", 0.5993, 0.7087, 0.8245], ["O", 0.9885, 0.1294, 0.8998], ["O", 0.6, 0.9737, 0.8405], ["O", 0.0189, 0.5158, 0.7825], ["Hf", 0.3163, 0.0608, 0.7594], ["N", 0.3216, 0.7139, 0.7796], ["O", 0.8233, 0.158, 0.665], ["O", 0.9659, 0.7585, 0.8603], ["N", 0.9768, 0.4878, 0.9607], ["O", 0.1777, 0.343, 0.666], ["N", 0.1992, 0.3971, 0.7806], ["N", 0.0214, 0.6598, 0.9088], ["Hf", 0.5746, 0.4072, 0.8177], ["O", 0.2041, 0.7515, 0.83], ["N", 0.8269, 0.345, 0.8992], ["N", 0.3709, 0.3185, 0.9041], ["O", 0.4759, 0.1688, 0.7208], ["O", 0.3001, 0.7626, 0.9028], ["Hf", 0.9899, 0.8353, 0.6951], ["O", 0.7974, 0.8868, 0.8398], ["Hf", 0.3018, 0.525, 0.6969], ["Hf", 0.973, 0.9452, 0.8662], ["Hf", 0.1503, 0.5781, 0.9319], ["O", 0.5097, 0.1619, 0.9107], ["O", 0.5621, 0.2534, 0.8518], ["N", 0.8324, 0.6737, 0.6688], ["Hf", 0.391, 0.4526, 0.7607], ["O", 0.1703, 0.8558, 0.6662], ["O", 0.467, 0.0185, 0.7776], ["O", 0.7144, 0.5127, 0.9123], ["Hf", 0.3555, 0.9887, 0.6919], ["Hf", 0.413, 0.8731, 0.8174], ["O", 0.8092, 0.1497, 0.9618], ["O", 0.649, 0.4856, 0.7141], ["O", 0.329, 0.1881, 0.9606], ["Hf", 0.1813, 0.2296, 0.8143], ["O", 0.7836, 0.5077, 0.8313], ["Hf", 0.0072, 0.3336, 0.7506], ["Al", 0.4823, 0.2873, 0.9352], ["O", 0.3322, 0.6668, 0.6647], ["N", 0.1784, 0.4321, 0.9052], ["Hf", 0.4691, 0.816, 0.9289], ["Hf", 0.3547, 0.1611, 0.8707], ["Hf", 0.9948, 0.3349, 0.8741], ["Hf", 0.1979, 0.5493, 0.816], ["Hf", 0.7942, 0.0517, 0.8117], ["O", 0.6189, 0.8708, 0.7892], ["Hf", 0.0228, 0.8237, 0.934], ["Hf", 0.8079, 0.0239, 0.6971], ["Hf", 0.6711, 0.205, 0.7512], ["O", 0.5038, 0.9903, 0.962], ["Hf", 0.6383, 0.1326, 0.8717], ["N", 0.9988, 0.0119, 0.669], ["Hf", 0.1623, 0.1814, 0.6962], ["O", 0.4968, 0.506, 0.6664], ["O", 0.1582, 0.525, 0.7256], ["N", 0.8304, 0.207, 0.7785], ["O", 0.3783, 0.3287, 0.8412], ["O", 0.1589, 0.8737, 0.7718], ["O", 0.0136, 0.5099, 0.8506], ["N", 0.3292, 0.6729, 0.9604], ["N", 0.6512, 0.312, 0.9585], ["O", 0.8346, 0.6818, 0.9621], ["O", 0.8405, 0.8364, 0.9117], ["Al", 0.4967, 0.3335, 0.6948], ["O", 0.6723, 0.839, 0.6672], ["O", 0.5178, 0.4957, 0.9614], ["O", 0.6531, 0.0078, 0.7267], ["O", 0.8221, 0.8435, 0.717], ["O", 0.9975, 0.0055, 0.9603], ["O", 0.3299, 0.853, 0.7257], ["O", 0.991, 0.6732, 0.7206], ["O", 0.5901, 0.568, 0.856], ["O", 0.336, 0.2357, 0.7808], ["O", 0.9986, 0.1731, 0.7213], ["Hf", 0.8424, 0.4858, 0.6963], ["O", 0.5008, 0.0007, 0.664], ["Hf", 0.1463, 0.6953, 0.7542], ["Hf", 0.3675, 0.4857, 0.871], ["N", 0.3411, 0.3507, 0.7162], ["O", 0.6502, 0.3436, 0.6673], ["N", 0.1616, 0.065, 0.8458], ["O", 0.9877, 0.0878, 0.8002], ["N", 0.1663, 0.3737, 0.844], ["Hf", 0.6555, 0.6455, 0.931], ["Al", 0.8199, 0.4396, 0.9358], ["Al", 0.633, 0.1418, 0.9391], ["O", 0.3799, 0.9811, 0.86], ["O", 0.5072, 0.6657, 0.9075], ["O", 0.1641, 0.8344, 0.9636], ["N", 0.8426, 0.3432, 0.7256], ["N", 0.6567, 0.0136, 0.9107], ["Hf", 0.8254, 0.01, 0.9312], ["O", 0.1867, 0.0167, 0.7171], ["O", 0.6646, 0.8279, 0.9599], ["O", 0.1536, 0.9658, 0.9013], ["Hf", 0.181, 0.2596, 0.9259], ["Hf", 0.4932, 0.8238, 0.7504], ["Hf", 0.8519, 0.5403, 0.8752], ["N", 0.5536, 0.5568, 0.7914], ["N", 0.8277, 0.2166, 0.8425], ["O", 0.9845, 0.4967, 0.6652], ["O", 0.3467, 0.1785, 0.6674]]}, "structure_after_r2scan": {"lattice_angstrom": [[9.228, 5.328, 0.0], [-9.228, 5.328, 0.0], [0.0, 0.0, 43.635]], "sites_fractional": [["Si", 0.9976, 0.4981, 0.6284], ["Si", 0.1664, 0.8342, 0.6275], ["Si", 0.9992, 0.0003, 0.6297], ["Si", 0.168, 0.3343, 0.6278], ["Si", 0.3331, 0.6678, 0.6277], ["Si", 0.3368, 0.168, 0.6281], ["Si", 0.4999, 0.5033, 0.6278], ["Si", 0.6684, 0.834, 0.6289], ["Si", 0.5037, 0.0001, 0.6266], ["Si", 0.6647, 0.3337, 0.6293], ["Si", 0.8337, 0.6656, 0.6296], ["Si", 0.8331, 0.1657, 0.6282], ["C", 0.1656, 0.6669, 0.6142], ["C", 0.3349, 0.0009, 0.6137], ["C", 0.1684, 0.1666, 0.6147], ["C", 0.3332, 0.5009, 0.6135], ["C", 0.5018, 0.8328, 0.6137], ["C", 0.5, 0.3353, 0.6143], ["C", 0.6677, 0.6675, 0.6143], ["C", 0.8336, 0.9996, 0.6139], ["C", 0.668, 0.1694, 0.614], ["C", 0.8313, 0.4987, 0.6141], ["C", 0.9998, 0.8337, 0.6143], ["C", 0.0008, 0.3327, 0.6142], ["Si", 0.1661, 0.6666, 0.5706], ["Si", 0.3333, 0.0002, 0.5703], ["Si", 0.1668, 0.1663, 0.5708], ["Si", 0.3333, 0.5, 0.5703], ["Si", 0.5007, 0.833, 0.5704], ["Si", 0.5001, 0.3338, 0.5706], ["Si", 0.6671, 0.667, 0.5707], ["Si", 0.8333, 0.9995, 0.5707], ["Si", 0.6673, 0.1677, 0.5705], ["Si", 0.8326, 0.4996, 0.5708], ["Si", 0.9995, 0.8332, 0.5708], ["Si", 0.0, 0.333, 0.5706], ["C", 0.1667, 0.5, 0.556], ["C", 0.3333, 0.8333, 0.556], ["C", 0.1667, 1.0, 0.556], ["C", 0.3333, 0.3333, 0.556], ["C", 0.5, 0.6667, 0.556], ["C", 0.5, 0.1667, 0.556], ["C", 0.6667, 0.5, 0.556], ["C", 0.8333, 0.8333, 0.556], ["C", 0.6667, 1.0, 0.556], ["C", 0.8333, 0.3333, 0.556], ["C", 0.0, 0.6667, 0.556], ["C", 0.0, 0.1667, 0.556], ["Si", 0.1667, 0.5, 0.5126], ["Si", 0.3333, 0.8333, 0.5126], ["Si", 0.1667, 1.0, 0.5126], ["Si", 0.3333, 0.3333, 0.5126], ["Si", 0.5, 0.6667, 0.5126], ["Si", 0.5, 0.1667, 0.5126], ["Si", 0.6667, 0.5, 0.5126], ["Si", 0.8333, 0.8333, 0.5126], ["Si", 0.6667, 1.0, 0.5126], ["Si", 0.8333, 0.3333, 0.5126], ["Si", 0.0, 0.6667, 0.5126], ["Si", 0.0, 0.1667, 0.5126], ["C", 0.1667, 0.6667, 0.4982], ["C", 0.3333, 0.0, 0.4982], ["C", 0.1667, 0.1667, 0.4982], ["C", 0.3333, 0.5, 0.4982], ["C", 0.5, 0.8333, 0.4982], ["C", 0.5, 0.3333, 0.4982], ["C", 0.6667, 0.6667, 0.4982], ["C", 0.8333, 0.0, 0.4982], ["C", 0.6667, 0.1667, 0.4982], ["C", 0.8333, 0.5, 0.4982], ["C", 0.0, 0.8333, 0.4982], ["C", 0.0, 0.3333, 0.4982], ["Si", 0.1667, 0.6667, 0.4549], ["Si", 0.3333, 0.0, 0.4549], ["Si", 0.1667, 0.1667, 0.4549], ["Si", 0.3333, 0.5, 0.4549], ["Si", 0.5, 0.8333, 0.4549], ["Si", 0.5, 0.3333, 0.4549], ["Si", 0.6667, 0.6667, 0.4549], ["Si", 0.8333, 0.0, 0.4549], ["Si", 0.6667, 0.1667, 0.4549], ["Si", 0.8333, 0.5, 0.4549], ["Si", 0.0, 0.8333, 0.4549], ["Si", 0.0, 0.3333, 0.4549], ["C", 1.0, 0.5, 0.4406], ["C", 0.1667, 0.8333, 0.4406], ["C", 0.0, 0.0, 0.4406], ["C", 0.1667, 0.3333, 0.4406], ["C", 0.3333, 0.6667, 0.4406], ["C", 0.3333, 0.1667, 0.4406], ["C", 0.5, 0.5, 0.4406], ["C", 0.6667, 0.8333, 0.4406], ["C", 0.5, 1.0, 0.4406], ["C", 0.6667, 0.3333, 0.4406], ["C", 0.8333, 0.6667, 0.4406], ["C", 0.8333, 0.1667, 0.4406], ["Si", 1.0, 0.5, 0.3972], ["Si", 0.1667, 0.8333, 0.3972], ["Si", 0.0, 0.0, 0.3972], ["Si", 0.1667, 0.3333, 0.3972], ["Si", 0.3333, 0.6667, 0.3972], ["Si", 0.3333, 0.1667, 0.3972], ["Si", 0.5, 0.5, 0.3972], ["Si", 0.6667, 0.8333, 0.3972], ["Si", 0.5, 1.0, 0.3972], ["Si", 0.6667, 0.3333, 0.3972], ["Si", 0.8333, 0.6667, 0.3972], ["Si", 0.8333, 0.1667, 0.3972], ["C", 0.1667, 0.6667, 0.3828], ["C", 0.3333, 0.0, 0.3828], ["C", 0.1667, 0.1667, 0.3828], ["C", 0.3333, 0.5, 0.3828], ["C", 0.5, 0.8333, 0.3828], ["C", 0.5, 0.3333, 0.3828], ["C", 0.6667, 0.6667, 0.3828], ["C", 0.8333, 0.0, 0.3828], ["C", 0.6667, 0.1667, 0.3828], ["C", 0.8333, 0.5, 0.3828], ["C", 0.0, 0.8333, 0.3828], ["C", 0.0, 0.3333, 0.3828], ["H", 0.1667, 0.6667, 0.3582], ["H", 0.3333, 0.0, 0.3582], ["H", 0.1667, 0.1667, 0.3582], ["H", 0.3333, 0.5, 0.3582], ["H", 0.5, 0.8333, 0.3582], ["H", 0.5, 0.3333, 0.3582], ["H", 0.6667, 0.6667, 0.3582], ["H", 0.8333, 0.0, 0.3582], ["H", 0.6667, 0.1667, 0.3582], ["H", 0.8333, 0.5, 0.3582], ["H", 0.0, 0.8333, 0.3582], ["H", 0.0, 0.3333, 0.3582], ["Si", 0.9962, 0.4994, 0.9986], ["Si", 0.1671, 0.8326, 0.0007], ["Si", 0.0015, 0.0026, 0.9994], ["Si", 0.1652, 0.3336, 0.0011], ["Si", 0.3304, 0.6647, 0.9985], ["Si", 0.332, 0.1692, 0.9992], ["Si", 0.5021, 0.4976, 0.9994], ["Si", 0.665, 0.8308, 0.9995], ["Si", 0.4984, 0.9958, 0.0004], ["Si", 0.6648, 0.3298, 0.9991], ["Si", 0.8346, 0.6688, 0.0003], ["Si", 0.8311, 0.1657, 0.0001], ["C", 0.1649, 0.665, 0.0143], ["C", 0.3339, 0.0016, 0.0135], ["C", 0.1659, 0.1662, 0.0144], ["C", 0.3351, 0.4997, 0.0136], ["C", 0.4994, 0.8306, 0.014], ["C", 0.4998, 0.3318, 0.0141], ["C", 0.6664, 0.6666, 0.0139], ["C", 0.8325, 0.9985, 0.0133], ["C", 0.6651, 0.1645, 0.0144], ["C", 0.83, 0.4994, 0.0138], ["C", 0.0006, 0.8355, 0.0142], ["C", 0.9974, 0.3325, 0.0142], ["Si", 0.1662, 0.6659, 0.0573], ["Si", 0.3337, 0.0006, 0.0573], ["Si", 0.1665, 0.1662, 0.0576], ["Si", 0.334, 0.5002, 0.0572], ["Si", 0.4999, 0.8325, 0.0574], ["Si", 0.5, 0.333, 0.0574], ["Si", 0.6663, 0.6665, 0.0575], ["Si", 0.8331, 0.9995, 0.0574], ["Si", 0.6665, 0.1665, 0.0576], ["Si", 0.8326, 0.4997, 0.0573], ["Si", 0.0, 0.8337, 0.0576], ["Si", 0.9992, 0.3333, 0.0574], ["C", 0.1667, 0.5, 0.072], ["C", 0.3333, 0.8333, 0.072], ["C", 0.1667, 1.0, 0.072], ["C", 0.3333, 0.3333, 0.072], ["C", 0.5, 0.6667, 0.072], ["C", 0.5, 0.1667, 0.072], ["C", 0.6667, 0.5, 0.072], ["C", 0.8333, 0.8333, 0.072], ["C", 0.6667, 1.0, 0.072], ["C", 0.8333, 0.3333, 0.072], ["C", 0.0, 0.6667, 0.072], ["C", 0.0, 0.1667, 0.072], ["Si", 0.1667, 0.5, 0.1154], ["Si", 0.3333, 0.8333, 0.1154], ["Si", 0.1667, 1.0, 0.1154], ["Si", 0.3333, 0.3333, 0.1154], ["Si", 0.5, 0.6667, 0.1154], ["Si", 0.5, 0.1667, 0.1154], ["Si", 0.6667, 0.5, 0.1154], ["Si", 0.8333, 0.8333, 0.1154], ["Si", 0.6667, 1.0, 0.1154], ["Si", 0.8333, 0.3333, 0.1154], ["Si", 0.0, 0.6667, 0.1154], ["Si", 0.0, 0.1667, 0.1154], ["C", 0.1667, 0.6667, 0.1299], ["C", 0.3333, 0.0, 0.1299], ["C", 0.1667, 0.1667, 0.1299], ["C", 0.3333, 0.5, 0.1299], ["C", 0.5, 0.8333, 0.1299], ["C", 0.5, 0.3333, 0.1299], ["C", 0.6667, 0.6667, 0.1299], ["C", 0.8333, 0.0, 0.1299], ["C", 0.6667, 0.1667, 0.1299], ["C", 0.8333, 0.5, 0.1299], ["C", 0.0, 0.8333, 0.1299], ["C", 0.0, 0.3333, 0.1299], ["Si", 0.1667, 0.6667, 0.1731], ["Si", 0.3333, 0.0, 0.1731], ["Si", 0.1667, 0.1667, 0.1731], ["Si", 0.3333, 0.5, 0.1731], ["Si", 0.5, 0.8333, 0.1731], ["Si", 0.5, 0.3333, 0.1731], ["Si", 0.6667, 0.6667, 0.1731], ["Si", 0.8333, 0.0, 0.1731], ["Si", 0.6667, 0.1667, 0.1731], ["Si", 0.8333, 0.5, 0.1731], ["Si", 0.0, 0.8333, 0.1731], ["Si", 0.0, 0.3333, 0.1731], ["C", 1.0, 0.5, 0.1874], ["C", 0.1667, 0.8333, 0.1874], ["C", 0.0, 0.0, 0.1874], ["C", 0.1667, 0.3333, 0.1874], ["C", 0.3333, 0.6667, 0.1874], ["C", 0.3333, 0.1667, 0.1874], ["C", 0.5, 0.5, 0.1874], ["C", 0.6667, 0.8333, 0.1874], ["C", 0.5, 1.0, 0.1874], ["C", 0.6667, 0.3333, 0.1874], ["C", 0.8333, 0.6667, 0.1874], ["C", 0.8333, 0.1667, 0.1874], ["Si", 1.0, 0.5, 0.2308], ["Si", 0.1667, 0.8333, 0.2308], ["Si", 0.0, 0.0, 0.2308], ["Si", 0.1667, 0.3333, 0.2308], ["Si", 0.3333, 0.6667, 0.2308], ["Si", 0.3333, 0.1667, 0.2308], ["Si", 0.5, 0.5, 0.2308], ["Si", 0.6667, 0.8333, 0.2308], ["Si", 0.5, 1.0, 0.2308], ["Si", 0.6667, 0.3333, 0.2308], ["Si", 0.8333, 0.6667, 0.2308], ["Si", 0.8333, 0.1667, 0.2308], ["C", 0.1667, 0.6667, 0.2453], ["C", 0.3333, 0.0, 0.2453], ["C", 0.1667, 0.1667, 0.2453], ["C", 0.3333, 0.5, 0.2453], ["C", 0.5, 0.8333, 0.2453], ["C", 0.5, 0.3333, 0.2453], ["C", 0.6667, 0.6667, 0.2453], ["C", 0.8333, 0.0, 0.2453], ["C", 0.6667, 0.1667, 0.2453], ["C", 0.8333, 0.5, 0.2453], ["C", 0.0, 0.8333, 0.2453], ["C", 0.0, 0.3333, 0.2453], ["H", 0.1667, 0.6667, 0.2698], ["H", 0.3333, 0.0, 0.2698], ["H", 0.1667, 0.1667, 0.2698], ["H", 0.3333, 0.5, 0.2698], ["H", 0.5, 0.8333, 0.2698], ["H", 0.5, 0.3333, 0.2698], ["H", 0.6667, 0.6667, 0.2698], ["H", 0.8333, 0.0, 0.2698], ["H", 0.6667, 0.1667, 0.2698], ["H", 0.8333, 0.5, 0.2698], ["H", 0.0, 0.8333, 0.2698], ["H", 0.0, 0.3333, 0.2698], ["N", 0.6646, 0.3079, 0.7871], ["N", 0.4068, 0.6578, 0.8385], ["Hf", 0.853, 0.3647, 0.8102], ["Hf", 0.6553, 0.6557, 0.6978], ["N", 0.4845, 0.6393, 0.7264], ["Hf", 0.1926, 0.8305, 0.8716], ["O", 0.1599, 0.3307, 0.9641], ["Hf", 0.6035, 0.6948, 0.8239], ["O", 0.9942, 0.1289, 0.8987], ["O", 0.6078, 0.9652, 0.841], ["O", 0.0267, 0.5035, 0.7822], ["Hf", 0.3217, 0.0461, 0.7594], ["N", 0.324, 0.7006, 0.7799], ["O", 0.826, 0.1525, 0.6654], ["O", 0.9755, 0.7653, 0.8591], ["N", 0.9841, 0.4972, 0.9601], ["O", 0.1818, 0.3368, 0.666], ["N", 0.1993, 0.3754, 0.7818], ["N", 0.04, 0.6736, 0.9061], ["Hf", 0.5877, 0.3984, 0.8181], ["O", 0.2143, 0.7467, 0.8325], ["N", 0.8492, 0.3532, 0.8998], ["N", 0.385, 0.324, 0.9057], ["O", 0.4821, 0.1574, 0.721], ["O", 0.31, 0.7689, 0.9022], ["Hf", 0.9924, 0.8257, 0.6954], ["O", 0.7884, 0.8639, 0.8406], ["Hf", 0.3093, 0.5199, 0.6961], ["Hf", 0.9875, 0.9558, 0.8614], ["Hf", 0.1538, 0.5781, 0.9301], ["O", 0.5169, 0.1616, 0.9123], ["O", 0.5861, 0.2643, 0.855], ["N", 0.8355, 0.6658, 0.6691], ["Hf", 0.3932, 0.4399, 0.7605], ["O", 0.1723, 0.849, 0.666], ["O", 0.472, 0.0034, 0.7775], ["O", 0.734, 0.519, 0.9122], ["Hf", 0.3564, 0.9761, 0.6921], ["Hf", 0.4194, 0.8594, 0.8186], ["O", 0.8108, 0.1487, 0.9619], ["O", 0.6534, 0.4766, 0.7142], ["O", 0.3329, 0.1897, 0.9614], ["Hf", 0.2034, 0.225, 0.8169], ["O", 0.7975, 0.508, 0.83], ["Hf", 0.0162, 0.3242, 0.7508], ["Al", 0.4888, 0.2869, 0.9368], ["O", 0.3318, 0.6637, 0.665], ["N", 0.1883, 0.4284, 0.9055], ["Hf", 0.4729, 0.8141, 0.9287], ["Hf", 0.3783, 0.1671, 0.8731], ["Hf", 0.0041, 0.3261, 0.8745], ["Hf", 0.2039, 0.538, 0.8168], ["Hf", 0.7943, 0.0387, 0.8146], ["O", 0.6219, 0.8574, 0.7897], ["Hf", 0.0265, 0.8252, 0.9327], ["Hf", 0.8136, 0.0167, 0.697], ["Hf", 0.6797, 0.1885, 0.7527], ["O", 0.5061, 0.9887, 0.9625], ["Hf", 0.6438, 0.1234, 0.8723], ["N", 0.0012, 0.0049, 0.6693], ["Hf", 0.1683, 0.1738, 0.696], ["O", 0.4981, 0.5115, 0.6662], ["O", 0.166, 0.5142, 0.7258], ["N", 0.8448, 0.1922, 0.7795], ["O", 0.3911, 0.3221, 0.8425], ["O", 0.1622, 0.8615, 0.7719], ["O", 0.0169, 0.4932, 0.8481], ["N", 0.329, 0.6712, 0.9597], ["N", 0.6567, 0.3112, 0.959], ["O", 0.8391, 0.6863, 0.9622], ["O", 0.843, 0.8355, 0.9118], ["Al", 0.5021, 0.3176, 0.6964], ["O", 0.6755, 0.8336, 0.6673], ["O", 0.5259, 0.496, 0.9616], ["O", 0.6584, 0.9946, 0.7272], ["O", 0.826, 0.8348, 0.717], ["O", 0.0016, 0.0101, 0.9605], ["O", 0.3334, 0.8427, 0.7261], ["O", 0.9944, 0.6631, 0.7206], ["O", 0.5972, 0.5611, 0.8565], ["O", 0.3401, 0.2199, 0.7808], ["O", 0.0049, 0.1629, 0.7216], ["Hf", 0.8457, 0.4749, 0.6972], ["O", 0.5028, 0.9961, 0.664], ["Hf", 0.1499, 0.6831, 0.7542], ["Hf", 0.3781, 0.4843, 0.8725], ["N", 0.3482, 0.3404, 0.716], ["O", 0.6517, 0.3365, 0.6675], ["N", 0.1964, 0.0468, 0.8461], ["O", 0.996, 0.0754, 0.8208], ["N", 0.183, 0.3704, 0.8452], ["Hf", 0.6628, 0.6436, 0.9304], ["Al", 0.8236, 0.435, 0.9358], ["Al", 0.6386, 0.1382, 0.9404], ["O", 0.4077, 0.9881, 0.8617], ["O", 0.5121, 0.6636, 0.9075], ["O", 0.1642, 0.8379, 0.9634], ["N", 0.8461, 0.3319, 0.7268], ["N", 0.6625, 0.0135, 0.9116], ["Hf", 0.833, 0.0085, 0.9309], ["O", 0.1906, 0.0067, 0.7171], ["O", 0.6678, 0.826, 0.9598], ["O", 0.1605, 0.9833, 0.9034], ["Hf", 0.1886, 0.2519, 0.9265], ["Hf", 0.4979, 0.8129, 0.7511], ["Hf", 0.8687, 0.5439, 0.8743], ["N", 0.5552, 0.5387, 0.7911], ["N", 0.831, 0.207, 0.8435], ["O", 0.9853, 0.489, 0.6653], ["O", 0.3499, 0.1702, 0.6674]]}, "definitions": "The barrier for holes is the channel's valence edge less the insulator's, and that for electrons is the insulator's conduction edge less the channel's. By our own rule, the glass's valence edge passes over one filled level for every 20 anions, which in oxides usually puts it 0.2 to 0.7 eV under the highest, and with nitrogen can put it further. Its conduction edge passes over up to as many empty levels that are spread over fewer than ten atoms.", "run_times": ["r²SCAN and HSE06 on the channel's crystal (8 atoms): 8 s on 16 vCPUs (Intel Xeon).", "melt, quench and vibrations of the glass with PET-MAD, 6 runs (105 atoms): 884 to 3,028 s each on 4 vCPUs (AMD EPYC, Intel Xeon).", "r²SCAN relaxation of the glass in the DFT code, 6 runs (105 atoms): 165 to 512 s each on 16 vCPUs (AMD EPYC, Intel Xeon).", "levels of the glass in the DFT code, once with HSE06 and twice with dielectric-dependent PBE0, 6 runs (105 atoms): 536 to 952 s each on 16 vCPUs (AMD EPYC, Intel Xeon).", "melt and quench of the insulator on the channel with PET-MAD, 10 runs (278 atoms): 1,070 to 1,965 s each on 16 vCPUs (AMD EPYC, Intel Xeon).", "r²SCAN relaxation of the stack in the DFT code, 10 runs (374 atoms): 221 to 804 s each on 16 vCPUs (AMD EPYC, Intel Xeon)."]}